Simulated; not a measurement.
{"formula": "LaFe12O19", "space_group": "P6_3/mmc", "property": "effective masses", "method": {"name": "r²SCAN+U without spin–orbit coupling or phonons, as the bare bands' conductivity masses, averaged over each edge's carriers at 300 K", "program": "The DFT code and BoltzTraP2 26.3.1"}, "notes": ["A carrier's mass is the harmonic mean over directions.", "The distance to the next band is the least at one k-point, among the states within 0.1 eV of the edge.", "A density-of-states mass is that of one band with both spins which would hold as many carriers.", "The moments are held in their order, which a real crystal may have lost at 300 K. Another order, even of nearly the same energy, can halve or double a heavy mass.", "Values are capped at 50 mₑ. A heavier mass is only rough, and the interpolation's noise can make it far too light.", "These masses can depend strongly on the U, and with the same U two codes differed by a quarter in one of our tests. Real carriers in such a crystal may hop as small polarons, which are left out.", "The remaining notes are on the crystal's structure and ground state.", "In our tests on oxides, the gap in r²SCAN with a U missed measured ones by 0.5 eV on average, and was about as often too wide as too narrow.", "r²SCAN+U can choose the wrong magnetic order, or give one to a crystal that really has none."], "caution": "Some of these results are doubtful; see the notes after them.", "structure": {"cell": {"a": 5.913, "c": 22.806}, "sites": [["La", "2c", "1/3", "2/3", 0.25], ["Fe", "2a", 0, 0, 0], ["Fe", "2b", 0, 0, 0.25], ["Fe", "4f", "1/3", "2/3", 0.5279], ["Fe", "4f", "1/3", "2/3", 0.6897], ["Fe", "12k", 0.1676, 0.3352, 0.1087], ["O", "4e", 0, 0, 0.1539], ["O", "4f", "1/3", "2/3", 0.0563], ["O", "6h", 0.8182, 0.6364, 0.25], ["O", "12k", 0.1611, 0.3222, 0.5561], ["O", "12k", 0.4899, 0.9798, 0.1558]], "relaxed_in": "r²SCAN+U (U = 2.5 eV on Fe)", "starting_structure": "a calculated one from the Materials Project"}, "values": {"electron_mass_mₑ": 2.2, "electron_masses_by_direction_mₑ": {"in the ab plane": 1.7, "along c": 5.2}, "electron_density_of_states_mass_mₑ": 2.2, "effective_density_of_conduction_states_at_300_K_per_cm3": 7.9e+19, "conduction_bottom_at": "Γ", "distance_to_the_next_conduction_band_of_its_spin_eV": 0.0, "distance_to_the_conduction_bottom_of_the_other_spin_eV": 0.53, "hole_mass_mₑ": 14, "hole_masses_by_direction_mₑ": {"in the ab plane": 9.4, "along c": "over 50"}, "hole_density_of_states_mass_mₑ": 8.5, "effective_density_of_valence_states_at_300_K_per_cm3": 6.2e+20, "valence_top_at": "K", "distance_to_the_next_valence_band_of_its_spin_eV": 0.0, "distance_to_the_valence_top_of_the_other_spin_eV": 1.18}, "ground_state": {"method": "r²SCAN+U", "program": "dft", "energy_above_hull_meV_per_atom": 24, "magnetic_order": "ferrimagnetic"}, "notes_on_the_results": {"notes": ["Two bands of one spin meet at the conduction bottom, to within 5 meV.", "Holes, whose edge lies at K: 9.36 mₑ in the ab plane and 2600 along c, with a harmonic mean of 14.0. Their density-of-states mass, that of one band with both spins which would hold as many carriers as all their valleys do, is 8.52 mₑ. Two bands of one spin meet at the edge, to within 5 meV. The other spin's edge lies about 1.18 eV lower.", "The gap of these bands, 0.53 eV, is well under HSE06's, 0.98, but HSE06 can overstate the gaps of such compounds, so either may be the nearer.", "The real crystal may be a metal, without these band edges."], "on_the_method": {"known_error": "We have no test on magnets or on bands as narrow as its holes', whose masses depend strongly on the functional and the U, and whose real carriers often hop as small polarons."}}, "run_times": {"this_property": ["r²SCAN+U single point with band energies, 7 runs (64 atoms, 98 k-points, spin-polarised): from 63 s (bands at 16 k-points) to 6.7 min (bands at 160 k-points) on 16 vCPUs, summing to 27 min.", "BoltzTraP2, band interpolation and Boltzmann transport (64 atoms, 14 bands, 64 irreducible k-points): 4 s on 4 vCPUs (AMD EPYC).", "Together these used 7.2 vCPU-hours."]}}